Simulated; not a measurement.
{"formula": "NaGaPH", "space_group": "P3m1", "property": "elastic stiffness", "method": {"name": "r²SCAN, from the stresses under strains of about 1% with the atoms relaxed, at 0 K", "program": "dft", "known_error": "In our tests of r²SCAN on semiconductors and insulators without moments, the bulk modulus was typically 6% from the measured one (167 crystals), and the shear modulus 4%, mostly too high (57)."}, "notes": ["The constants are the independent ones, in Voigt's notation, with x along a and y in the plane of a and b.", "The first three moduli are a polycrystal's, as Hill's means of Reuss's and Voigt's bounds, and they give the sound speeds and the Debye temperature. The hydrostatic bulk modulus is a single crystal's, in the limit of zero pressure. The minimum conductivity is Cahill's estimate of what vibrations alone would carry in the same solid fully disordered, at high temperature, and isn't the crystal's.", "An elastically stable crystal can still have unstable vibrations.", "The remaining notes are on the crystal's structure and ground state.", "The gap in r²SCAN is typically 20 to 30% too narrow, by our tests."], "caution": "Some of these results are doubtful; see the notes after them.", "values": {"bulk_modulus_GPa": 40.6, "shear_modulus_GPa": 29.5, "young_modulus_GPa": 71.3, "poisson_ratio": 0.21, "elastically_stable": true, "elastic_constants_GPa": {"C11": 125, "C12": 32.3, "C13": 16.1, "C33": 42.3, "C44": 21.0, "C14": -6.4}, "density_g_per_cm3": 3.0, "hydrostatic_bulk_modulus_GPa": 34.5, "bulk_modulus_bounds_GPa": [34.5, 46.7], "shear_modulus_bounds_GPa": [26.3, 32.8], "universal_anisotropy_index": 1.6, "bulk_over_shear_modulus": 1.37, "young_moduli_along_x_y_z_GPa": [110, 110, 39.0], "linear_compressibilities_along_x_y_z_per_TPa": [4.28, 4.28, 20.4], "longitudinal_sound_speed_km_per_s": 5.17, "transverse_sound_speed_km_per_s": 3.14, "mean_sound_speed_km_per_s": 3.47, "debye_temperature_K": 400, "minimum_lattice_thermal_conductivity_W_per_m_K": 0.95}, "structure": {"cell": {"a": 3.818, "c": 5.474}, "sites": [["Na", "1a", 0, 0, 0], ["Ga", "1b", "1/3", "2/3", 0.479], ["P", "1c", "2/3", "1/3", 0.6301], ["H", "1b", "1/3", "2/3", 0.1792]], "relaxed_in": "r²SCAN", "starting_structure": "a calculated one, made by putting other elements into a structure from the Materials Project or the Crystallography Open Database and relaxing it with the learned potential PET-OMat"}, "ground_state": {"method": "r²SCAN", "program": "dft", "energy_above_hull_meV_per_atom": 16, "magnetic_order": "none"}, "notes_on_the_results": {"notes": ["The crystal is so anisotropic that its polycrystal's bulk modulus, and what follows from that, is only a rough guide.", "The remaining notes are on the crystal's structure and ground state.", "The crystal lies 16 meV per atom above another structure of this formula, one from Alexandria in space group P6_3mc."]}, "run_times": {"this_property": ["r²SCAN relaxation in a fixed cell for the elastic constants, 5 runs (4 atoms, 288 k-points): from 12 s to 23 s (both of those: 5 steps) on 4 vCPUs (Intel Xeon), summing to 97 s."]}}